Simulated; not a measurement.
{"formula": "Cs2HgSn3S8", "space_group": "P2_12_12_1", "property": "relaxed structure and ground state", "method": {"name": "PBE+D3", "program": "dft", "in_general": "The crystal is relaxed with density functional theory in a plane-wave PAW code, using PBE+D3, with spin. That is PBE, a GGA functional, with the D3(BJ) correction for dispersion forces. DFT starts from a learned potential's guess (PET-MAD or PET-OMat) where that lies near the starting structure, and from the starting structure too where the guess goes far. A few collinear magnetic orders are tried wherever a moment survives, and the relaxation keeps the starting symmetry unless such an order lowers it. All this is at 0 K, for perfectly ordered crystals, without zero-point energy, spin–orbit coupling or a Hubbard U."}, "structure": {"cell": {"a": 7.692, "b": 12.224, "c": 17.99}, "sites": [["Cs", "4a", 0.2342, 0.184, 0.1613], ["Cs", "4a", 0.2474, 0.1323, 0.5521], ["Hg", "4a", 0.0259, 0.9959, 0.3497], ["Sn", "4a", 0.0146, 0.4796, 0.6523], ["Sn", "4a", 0.2303, 0.4215, 0.9838], ["Sn", "4a", 0.2371, 0.4492, 0.3214], ["S", "4a", 0.0073, 0.1031, 0.7389], ["S", "4a", 0.002, 0.6167, 0.5514], ["S", "4a", 0.0257, 0.8811, 0.2283], ["S", "4a", 0.0359, 0.8664, 0.4614], ["S", "4a", 0.2304, 0.8614, 0.8543], ["S", "4a", 0.2314, 0.6287, 0.1613], ["S", "4a", 0.2345, 0.6167, 0.9509], ["S", "4a", 0.2438, 0.6441, 0.3558]], "relaxed_in": "PBE+D3", "starting_structure": "a measured one from the Crystallography Open Database", "before_relaxation": {"space_group": "P2_12_12_1", "cell": {"a": 7.667, "b": 12.341, "c": 17.901}, "sites": [["Cs", "4a", 0.2379, 0.1837, 0.1593], ["Cs", "4a", 0.2458, 0.1368, 0.5541], ["Hg", "4a", 0.0301, 0.9951, 0.3503], ["Sn", "4a", 0.0148, 0.4811, 0.6516], ["Sn", "4a", 0.231, 0.4269, 0.9842], ["Sn", "4a", 0.2344, 0.4534, 0.3196], ["S", "4a", 0.0041, 0.0988, 0.7388], ["S", "4a", 0.0041, 0.6121, 0.5509], ["S", "4a", 0.0246, 0.8854, 0.2294], ["S", "4a", 0.0326, 0.871, 0.4628], ["S", "4a", 0.2288, 0.8666, 0.854], ["S", "4a", 0.231, 0.6222, 0.1593], ["S", "4a", 0.2383, 0.6161, 0.9473], ["S", "4a", 0.2402, 0.6425, 0.3586]]}}, "values": {"volume_Å3_per_atom": 30.21, "density_g_per_cm3": 4.24, "formation_energy_eV_per_atom": -0.644, "band_gap_eV": 1.57, "least_direct_gap_eV": 1.57, "magnetic_order": "none"}, "measured": ["Measured at an unlisted temperature: a = 7.667 Å, b = 12.341 Å and c = 17.901 Å (Morris et al., Chemistry of Materials, 2013; COD 4001814). The relaxed volume is 0.1% smaller. In the measured cell, the relaxed fractional coordinates put every atom within 0.09 Å of its measured place."], "notes_on_the_results": {"notes": ["Relaxed Cs₂HgSn₃S₈: space group P2_12_12_1, 56 atoms in the primitive cell, 30.21 Å³ per atom, 4.24 g/cm³", "Neighbours: Cs1 has 11 S at 3.53 to 4.32 Å, 2 Hg at 4.31 and 4.40 Å and 4 Sn at 4.32 to 4.55 Å [1 more S at 4.84 Å]. Cs2 has 9 S at 3.52 to 4.07 Å. Hg has 4 S (2 at 2.56, 1 at 2.57 and 1 at 2.60 Å) [HgS₄ tetrahedron, angles 98 to 118°]. Sn1, Sn2 and Sn3 have 4 S at 2.36 to 2.48 Å [SnS₄ tetrahedron, angles 94 to 118°]. S1, S2 and S7 have 2 Sn at 2.43 to 2.48 Å (85 to 102° apart) and 3 Cs at 3.57 to 4.32 Å. S3 has 1 Sn at 2.36 Å, 1 Hg at 2.60 Å (Sn–S–Hg 97°) and 3 Cs (1 at 3.62, 1 at 3.71 and 1 at 4.21 Å). S4 has 1 Sn at 2.37 Å, 1 Hg at 2.56 Å (Sn–S–Hg 97°) and 3 Cs (1 at 3.76, 1 at 3.99 and 1 at 4.06 Å). S5 has 1 Sn at 2.38 Å, 1 Hg at 2.56 Å (Sn–S–Hg 99°) and 2 Cs at 3.53 and 3.56 Å. S6 has 1 Sn at 2.37 Å, 1 Hg at 2.57 Å (Sn–S–Hg 106°) and 1 Cs at 3.52 Å. S8 has 2 Sn at 2.45 and 2.46 Å (85° apart) and 2 Cs at 3.72 and 4.06 Å. The shortest Sn–Sn distance is 3.33 Å and Hg–Sn 3.70 Å.", "Formation energy: −0.644 eV per atom, from bcc Cs (space group Im-3m), bcc Hg (space group Im-3m; PBE+D3 puts this form 10 meV per atom lower than α-Hg), white Sn (space group I4_1/amd; PBE+D3 puts this form 49 meV per atom lower than grey Sn) and orthorhombic S₈ (space group Fddd).", "Magnetism: no moments survive from a start with parallel spins.", "Band gap (PBE+D3): 1.57 eV, direct, at Γ."]}, "run_times": {"this_calculation": ["The learned potential PET-MAD, first guess at the structure, which DFT may not use (56 atoms): 11 s on 4 vCPUs (Intel Xeon).", "PBE+D3 single point, 2 runs (56 atoms): 59 s (45 k-points) and 2.1 min (6 k-points, spin-polarised) on 16 vCPUs (Intel Xeon).", "PBE+D3 relaxation (56 atoms, 6 k-points, 7 steps): 47 s on 16 vCPUs (Intel Xeon).", "PBE+D3 single point with band energies, 2 runs (56 atoms, 8 k-points): 62 s (bands at 27 k-points) and 72 s (bands at 4 k-points) on 16 vCPUs.", "s-dftd3, D3 dispersion energies at several volumes (56 atoms): 1 s on 4 vCPUs (Intel Xeon).", "Together these used 99 vCPU-minutes."]}}